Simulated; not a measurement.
{"formula": "EuAgSb", "space_group": "P6_3/mmc", "property": "magnetic ground state among collinear orders", "method": {"name": "r²SCAN+rVV10", "program": "dft", "known_error": "On compounds whose moments are Eu's in our tests, it told rightly whether a magnet has a net moment or is an antiferromagnet in 40 of 65, gave a net moment to 25 of the 51 antiferromagnets, and gave moments to all 6 that have no magnetic order. Its competing phases and elements may have used one too. Put on one zero, their energies agreed within 0.13 meV per atom in nine of ten, but about one magnetic run in fifty ended in another state."}, "notes": ["The moments are spins alone, and a site's is that within a sphere whose radius is about 0.4 of its atom's shortest bond.", "The values with spin–orbit coupling rest on a further run, with no atom moved and the spins started along c. All the others leave it out.", "The polarisation is averaged over about 0.1 eV.", "Eu's filled 4f levels lie too high, and can add states of one spin at the Fermi level, so the polarisation may be far too large.", "r²SCAN puts Eu's filled 4f levels too high, which narrows the gap of a compound of divalent Eu or closes it, and its volume can be 5% too small."], "caution": "Some of these results are doubtful; see the notes after them.", "values": {"magnetic_order": "ferromagnetic", "kind_of_order_is_decided_in_this_method": true, "net_moment_μB_per_formula_unit": 7.0, "magnetisation_T": 1.03, "site_moments_μB": {"Eu": 6.9, "Sb": -0.05}, "spin_polarisation_at_fermi_level_percent": 99, "whole_band_gap_of_the_insulating_spin_eV": 0.21, "with_spin_orbit": {"sizes_of_spin_moments_μB": {"Eu": 6.86}, "net_spin_moment_μB_per_formula_unit": 6.98}, "without_it_on_the_same_k_points": {"sizes_of_spin_moments_μB": {"Eu": 6.9}, "net_spin_moment_μB_per_formula_unit": 7.01}, "list_of_orders": [{"order": "parallel spins", "energy_meV_per_magnetic_atom": 0}, {"order": "spins opposed in half of the Eu–Eu pairs at 4.06 Å and none at 4.75 Å", "energy_meV_per_magnetic_atom": 8.8}, {"order": "spins opposed in none of the Eu–Eu pairs at 4.06 Å and 2/3 at 4.75 Å", "energy_meV_per_magnetic_atom": 12.4}, {"order": "spins opposed in all of the Eu–Eu pairs at 4.06 Å and none at 4.75 Å", "energy_meV_per_magnetic_atom": 15.4}]}, "structure": {"cell": {"a": 4.745, "c": 8.111}, "sites": [["Eu", "2a", 0, 0, 0], ["Ag", "2c", "1/3", "2/3", 0.25], ["Sb", "2d", "1/3", "2/3", 0.75]], "relaxed_in": "r²SCAN+rVV10", "starting_structure": "a measured one from the Crystallography Open Database"}, "measured": ["The measured magnetic order is antiferromagnetic (quoted by Zhang et al., arXiv:2606.29813, 2026).", "A real order can be non-collinear, or repeat over a longer distance than any of the few arrangements that are calculated."], "ground_state": {"method": "r²SCAN+rVV10", "program": "dft", "energy_above_hull_meV_per_atom": 0}, "notes_on_the_results": {"notes": ["By their coarse meshes of k-points, the list's energies can be several meV off.", "This is the lowest state found from six collinear starts. The list's distances and energies, per Eu, are from rougher runs with fewer k-points, on the structure relaxed from parallel spins. With the full k-points, and relaxed only where that promised a gain, the best other state of short period lies 11.7 meV per Eu higher. An order that turns over less often, as with two layers up and two down, lies closer to parallel spins, at +7.3 meV per Eu with the full k-points, but isn't counted as the best other state. The list leaves out further states, from +15.9 up.", "It is a half-metal, with its gap in the minority spin.", "Spin–orbit coupling takes the ground state's density of states at the Fermi level from 0.16 to 0.39 per eV per atom.", "r²SCAN+rVV10 can choose the wrong magnetic order in a metal."]}}